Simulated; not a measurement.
{"formula": "Li3NdTm2Se6", "space_group": "C2/m", "property": "band gap", "method": {"name": "HSE06, without phonons or spin–orbit coupling", "program": "our DFT code", "known_error": "In our tests on six semiconductors with 4f electrons in the core, HSE06's gap was narrower than the measured one, mostly an edge of absorption, by 0.35 eV on average and by up to 0.6."}, "notes": ["Real 4f levels can lie within the gap, and absorb light below it.", "Coordinates of k are in the reciprocal axes of the conventional cell.", "The remaining notes are on the crystal's structure and ground state.", "Nd and Tm are calculated as trivalent, with their 4f electrons held in the core, so those moments and levels are left out. Their PAW files are pslibrary's, regenerated with an added f projector that was set by agreement with VASP.", "Tm's empty 4f level may really lie below the conduction band, and narrow the gap."], "values": {"band_gap_eV": 2.35, "gap_type": "indirect", "valence_top_at": "Γ", "conduction_bottom_at": "zone-boundary point k = (0, 1, 0)", "least_direct_gap_eV": 2.91, "least_direct_gap_at": "zone-boundary point k = (0.5, 0.5, −0.5)"}, "structure": {"cell": {"a": 7.048, "b": 12.215, "c": 6.903, "beta": 109.85}, "sites": [["Li", "2a", 0, 0, 0], ["Li", "4g", 0, 0.3306, 0], ["Nd", "2d", 0, 0.5, 0.5], ["Tm", "4h", 0, 0.1666, 0.5], ["Se", "4i", 0.2385, 0, 0.7527], ["Se", "8j", 0.2439, 0.1727, 0.2493]], "relaxed_in": "r²SCAN", "starting_structure": "a calculated one from the Alexandria database"}, "ground_state": {"method": "r²SCAN", "program": "our DFT code", "energy_above_hull_meV_per_atom": 5, "band_gap_eV": 1.96, "magnetic_order_without_4f_moments": "none"}, "run_times": {"this_property": ["Our DFT code, HSE06 single point with band energies (12 atoms, 36 k-points, bands at 3 k-points): 70 s on 16 vCPUs (AMD EPYC)."]}}